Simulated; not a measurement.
{"formula": "MgRh6SiP3", "space_group": "P-6m2", "property": "optical response and colour of a metal", "method": {"name": "r²SCAN", "program": "dft", "known_error": "In our tests on 21 metals, its reflectance near 633 nm missed the measured one by 4 percentage points in the median, but by 19 to 28 in copper, TiN and AuAl₂, and in an earlier test by 38 in VN."}, "notes": ["The spectrum is that of independent particles, without local fields or spin–orbit coupling. The free electrons' damping isn't calculated, but taken as 0.1 eV. The transitions between bands are smeared by 0.1 eV, and their lifetimes, which would smooth peaks and dips, are left out.", "A reflectance is a flat surface's at normal incidence, and the colour is that of its mirror reflection in daylight. They and ε are means over polarisations. The film is free-standing and has that mean ε, and the sunlight is AM1.5G. The sphere is far smaller than the wavelength, and a value for a range is a mean over photon energy. The dip is the lowest clear local minimum from 390 to 750 nm, and its place is only rough.", "The lowest plasmon is taken as the first energy at which ε₁ rises through zero with an ε₂ under 2, or under 5 if that zero is sharp. The strongest peak of energy loss can lie far higher. Over 8 eV ε₁ often grazes zero, so the plasmon can be many eV wide, and another zero could have counted. Its energy hasn't been tested against measurement."], "values": {"unscreened_plasma_energy_of_free_electrons_eV": 3.03, "least_unscreened_plasma_energy_over_polarisations_eV": 2.95, "polarisation_of_plasmon_and_onset": "none, as they are those of the mean ε", "lowest_plasmon_eV": 20.63, "interband_onset_eV": null, "reflectance_percent": {"450 nm": 45, "550 nm": 49, "633 nm": 49, "650 nm": 49}, "permittivity_at_633_nm": {"ε1": 6.4, "ε2": 19}, "dip_in_reflectance": {"wavelength_nm": 460, "reflectance_percent": 45}, "interband_ε2": {"0.5 eV": 48, "0.75 eV": 39, "1 eV": 30, "1.25 eV": 25, "1.5 eV": 19, "2 eV": 19, "3 eV": 17, "5 eV": 9.7}, "colour_CIELAB": {"L*": 75, "a*": 0, "b*": 3, "C*": 3}, "sunlight_absorbed_by_an_opaque_piece_percent": 48, "daylight_through_a_10_nm_film_percent": 25, "width_of_hyperbolic_range_eV": 0.0, "absorption_of_a_small_sphere_in_water_um2_per_um3": {"400 to 700 nm": 12, "700 to 1350 nm": 5.4}, "mean_interband_ε2_from_800_to_2500_nm": 31}, "structure": {"cell": {"a": 7.067, "c": 3.501}, "sites": [["Mg", "1a", 0, 0, 0], ["Rh", "3j", 0.5361, 0.4639, 0], ["Rh", "3k", 0.1903, 0.8097, 0.5], ["Si", "1c", "1/3", "2/3", 0], ["P", "3k", 0.8122, 0.1878, 0.5]], "relaxed_in": "r²SCAN", "starting_structure": "a calculated one, made by putting other elements into a structure from the Materials Project or the Crystallography Open Database and relaxing it with the learned potential PET-OMat"}, "ground_state": {"method": "r²SCAN", "program": "dft", "energy_above_hull_meV_per_atom": 0, "magnetic_order": "none"}, "notes_on_the_results": {"notes": ["The DFT code found the electrons' ground state again for the spectrum, with its own PAW datasets, at the structure that an earlier build had relaxed. The spectrum's ε₁ includes, at each photon energy, the part from the empty bands above those that are summed, and from the atoms' cores where their datasets allow that.", "The free electrons' plasma energy is 3.03 eV (2.9 across c and 3.2 along c). The mean ε₁ first rises through zero at 0.48 eV, but with an ε₂ of 55 that is too damped to count as a plasmon. The lowest zero that is sharp, or has little loss, is the plasmon at 20.63 eV.", "The mean ε₂ of the transitions between bands is already over 1 at 0.3 eV, the lowest energy that is looked at, so no onset is given. A clear window, in which it stays under 1 just above the plasmon, is looked for only where the plasmon lies under 5 eV.", "At 633 nm, depending on the polarisation, it reflects 50% across c and 47% along c, a contrast of 3 points.", "The absorption of a small sphere of it in water has no strong, clear peak between 0.5 and 5 eV, but rises to 49 μm² per μm³ by 5 eV. The sphere's plasmon needs ε₁ near −3.5 and a small ε₂.", "From 5.73 eV to 6.70 eV, ε₁ is negative for one polarisation and positive for another, and that is the widest of several such stretches. But to count as hyperbolic it has to be larger in size than ε₂ in both, and no such range is 0.05 eV wide. Within that stretch it comes nearest at 6.20 eV, where ε is 1.2 + 6.5i across c and −1.2 + 7.3i along c."]}, "run_times": {"this_property": ["r²SCAN single point with independent-particle optics (11 atoms, 432 k-points, 80 empty bands, k·p interpolation between the k-points): 34 s on 16 vCPUs (Intel Xeon)."]}}